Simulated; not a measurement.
{"formula": "Sc4Ru7Ge6", "space_group": "Im-3m", "property": "plasma frequency and Fermi velocity", "method": {"name": "r²SCAN", "program": "The DFT code and BoltzTraP2 26.3.1", "known_error": "In our tests on 28 metals, its plasma frequencies missed the measured ones by 13% in the median and were mostly too high, most of all in the magnets Fe and FeSn, at 1.7 and 2.6 times the measured."}, "notes": ["BoltzTraP2 interpolated the bands from 511 irreducible k-points. The sums over the Fermi surface are at 300 K, without spin–orbit coupling. The plasma frequency is Drude's, unscreened. All electrons are taken to have one mean free path λ, which isn't calculated. Correlations that make electrons heavier are left out."], "values": {"plasma_frequency_eV": 2.21, "rms_fermi_velocity_1e5_m_per_s": 2.2, "resistivity_times_mean_free_path_1e-16_ohm_m2": 24.6}, "structure": {"cell": {"a": 8.11}, "sites": [["Sc", "8c", 0.25, 0.25, 0.25], ["Ru", "2a", 0, 0, 0], ["Ru", "12d", 0.25, 0, 0.5], ["Ge", "12e", 0.3104, 0, 0]], "relaxed_in": "r²SCAN", "starting_structure": "a calculated one from the Materials Project"}, "ground_state": {"method": "r²SCAN", "program": "dft", "energy_above_hull_meV_per_atom": 12, "magnetic_order": "none"}, "run_times": {"this_property": ["r²SCAN single point with band energies (17 atoms, 6×6×6 k-mesh, bands at 20 k-points): 18 s on 4 vCPUs (AMD EPYC).", "r²SCAN single point with band energies, 8 runs (17 atoms, 6×6×6 k-mesh): from 8 s (bands at 47 k-points) to 30 s (bands at 320 k-points) on 16 vCPUs (AMD EPYC), summing to 2.9 min.", "BoltzTraP2, band interpolation and Boltzmann transport, 5 runs (17 atoms): from 3 s (12 bands, 47 irreducible k-points) to 8 s (12 bands, 511 irreducible k-points) on 4 vCPUs (AMD EPYC), summing to 24 s.", "Together these used 49 vCPU-minutes."]}}